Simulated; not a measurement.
{"formula": "Nb2NiRuSn2", "space_group": "I-42d", "property": "refractive index and optical absorption", "method": {"name": "r²SCAN by independent particles, moved to HSE06's gap, without excitons, local fields, phonons or spin–orbit coupling", "program": "dft", "known_error": "In our tests on 54 crystals with direct gaps over 1.2 eV, it missed the refractive index measured below the gap by 3% on average, while Abbe numbers were about a quarter too high, and absorption near the edge was often only half the measured."}, "notes": ["The onsets share the error of HSE06's gap. In our tests on eight compounds of Cr, Fe, Co or Ni without moments, HSE06's gap was always wider than the measured one, by 0.5 to 2.3 eV, about as much as it lay above plain r²SCAN's.", "Coordinates of k are in the reciprocal axes of the conventional cell.", "The remaining notes are on the crystal's structure and ground state.", "In an intermetallic compound, boride, carbide or silicide of a transition metal, the gap in r²SCAN can be too wide as well as too narrow."], "structure": {"cell": {"a": 6.085, "c": 12.134}, "sites": [["Nb", "8d", 0.2532, 0.25, 0.125], ["Ni", "4a", 0, 0, 0], ["Ru", "4b", 0, 0, 0.5], ["Sn", "8d", 0.7626, 0.25, 0.125]], "relaxed_in": "r²SCAN", "starting_structure": "a calculated one from the Open Quantum Materials Database"}, "values": {"refractive_index_at_long_wavelengths": 4.8, "electronic_permittivity": 23.0, "refractive_index_at_589_nm": 5.37, "refractive_index_at_589_nm_by_polarisation": {"across c": 5.31, "along c": 5.5}, "birefringence_at_long_wavelengths": 0.006, "birefringence_at_589_nm": 0.191, "abbe_number": null, "onset_of_direct_absorption_at_1_per_μm_eV": 1.1, "onset_above_band_gap_eV": 0.53, "onset_of_direct_absorption_at_10_per_μm_eV": 1.59, "direct_absorption_at_589_nm_per_μm": 66, "efficiency_of_an_ideal_solar_cell_0.5_μm_thick_by_direct_absorption_percent": 12.1}, "ground_state": {"method": "r²SCAN", "program": "dft", "energy_above_hull_meV_per_atom": 0, "magnetic_order": "none"}, "notes_on_the_results": {"notes": ["Every transition is moved up by 0.22 eV, which makes the least direct gap 0.88 eV, as in HSE06. The band gap in HSE06 is 0.57 eV, and without phonons nothing is absorbed between the two.", "The transition across r²SCAN's least direct gap, at a point near k = (0, 0, 0.11), is forbidden or nearly so: its Kane energy 2|p|²/m is under 0.01 eV. The first transition at that point whose mean Kane energy is 1 eV or more lies 0.68 eV higher.", "The polarisations' onsets lie close together: their spread, from where one reaches 1 per μm to where all do, is 0.07 eV.", "Up to 8 eV, the mean ε₂, smoothed, has a peak of 34 at 2.4 eV.", "Light of 589 nm lies above the direct gap, so the index there is the real part of a complex one, which we haven't tested and which can change fast with the wavelength. The mean index doesn't rise from 656 nm to 486, where it is 6.38 and 4.42, so it has no Abbe number.", "Sunlight (AM1.5G) offers 63.8 mA/cm² above the band gap of 0.57 eV, of which a film 500 nm thick on a mirror, with no reflection at its front, absorbs 44.7 by direct transitions. With only the radiative loss of a perfect absorber with that gap, a film's efficiency would be 12.1%. With so indirect a gap a real film also absorbs with a phonon's help, as silicon does, and could be far more efficient."]}, "run_times": {"this_property": ["HSE06 single point with band energies (12 atoms, 75 k-points, bands at 7 k-points): 68 s on 16 vCPUs (AMD EPYC).", "r²SCAN single point with independent-particle optics, 2 runs (12 atoms, 147 k-points): 49 s (1 k-point for the optics, 57 empty bands) and 10 min (85 empty bands) on 4 vCPUs (AMD EPYC).", "Together these used 62 vCPU-minutes."]}}